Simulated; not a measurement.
{"formula": "Rb2As2Se3S", "space_group": "P1", "property": "band gap", "method": {"name": "HSE06, without phonons or spin–orbit coupling, but for the values that name the coupling", "program": "dft", "known_error": "In our tests on 150 semiconductors to which it gave 1 to 4 eV, HSE06 missed the measured gap by 0.3 eV on average, and was up to about 1 eV too narrow in ionic ones."}, "notes": ["HSE06's band edges were sought on its k-mesh, at points where the ground state's bands lie at or near their edges, and where its own levels pointed to a narrower gap. So a place that symmetry doesn't fix is usually taken from those bands, and is only rough.", "Coordinates of k are in the reciprocal axes of the conventional cell."], "caution": "The crystal's structure or ground state is in some doubt; see the notes after the results.", "structure": {"cell": {"a": 6.496, "b": 6.798, "c": 6.767, "alpha": 113.93, "beta": 101.28, "gamma": 99.97}, "sites": [["Rb", "1a", 0, 0, 0], ["Rb", "1a", 0.4006, 0.4018, 0.7385], ["As", "1a", 0.6512, -0.0623, 0.4577], ["As", "1a", 0.8031, 0.4357, 0.351], ["Se", "1a", 0.4551, 0.5306, 0.3003], ["Se", "1a", 0.5216, -0.014, 0.1338], ["Se", "1a", 0.9984, 0.8665, 0.4499], ["S", "1a", 0.8956, 0.4554, 0.6857]], "relaxed_in": "r²SCAN+rVV10", "starting_structure": "a calculated one from the Open Quantum Materials Database"}, "values": {"band_gap_eV": 2.25, "gap_type": "indirect", "valence_top_at": "near k = (0.1, −0.15, 0.06)", "conduction_bottom_at": "zone-boundary point k = (0.5, 0.5, −0.5)", "least_direct_gap_eV": 2.52, "least_direct_gap_at": "near k = (−0.52, 0.26, 0.33)", "band_gap_with_spin_orbit_eV": 2.2}, "ground_state": {"method": "r²SCAN+rVV10", "program": "dft", "energy_above_hull_meV_per_atom": 29, "band_gap_eV": 1.71, "magnetic_order": "none"}, "notes_on_the_results": {"notes": ["The gap with spin–orbit coupling is HSE06's, less the 0.05 eV that the coupling takes from the gap in r²SCAN on this structure.", "The remaining notes are on the crystal's structure and ground state.", "The crystal's relaxation moved far from the starting structure."]}, "run_times": {"this_property": ["HSE06 single point with band energies (8 atoms, 48 k-points, bands at 7 k-points): 20 s on 16 vCPUs (AMD EPYC).", "r²SCAN single point (8 atoms, 48 k-points): 23 s on 4 vCPUs (Intel Xeon).", "r²SCAN single point (8 atoms, 180 k-points): 18 s on 16 vCPUs (Intel Xeon).", "r²SCAN single point with band energies (8 atoms, 48 k-points, bands at 155 k-points): 9 s on 16 vCPUs (AMD EPYC).", "r²SCAN single point with band energies, 2 runs (8 atoms, 48 k-points): 22 s (bands at 15 k-points) and 61 s (bands at 67 k-points) on 4 vCPUs (Intel Xeon).", "r²SCAN+SOC single point with band energies (8 atoms, 48 k-points, with a search for the band edges over many further k-points): 1.7 min on 16 vCPUs (Intel Xeon).", "Together these used 47 vCPU-minutes.", "Of these, the runs added for a study of the band edges with spin–orbit coupling (methods run: r²SCAN, r²SCAN+SOC) used 41 vCPU-minutes.", "A calculation may also rest on runs that weren't added for it."]}}